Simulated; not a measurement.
{"formula": "C8H20Br4N2Pb", "space_group": "P2_1/c", "property": "orbital make-up of the electronic states", "method": {"name": "r²SCAN+rVV10, with Löwdin's projections of the states", "program": "our DFT code", "known_error": "In our tests on 61 crystals, our DFT code and VASP agreed within 0.05 eV on a centre and 1 point on a share nine times in ten, but another choice of orbitals often changes a share by 10 to 60% of itself, and typically moves a centre by 0.1 eV, or by 0.3 for an early metal's d and 0.7 for a metal's p."}, "notes": ["Our DFT code projects the states on free atoms' orbitals, made orthogonal by Löwdin's method, and our own script averages over energy, so counts and shares are approximate.", "A shell's centre is the mean energy of the middle 80% of its filled states, over all its element's atoms, and its marks are the means around their 10% and 90% points. Its count includes its share of the bonds, so a formally empty shell has one too.", "Energies are from the valence-band top, and states are counted down to −12 eV, or −17 for Pb 6s. A shell may have gaps between its marks, so its centre is a mean and needn't be a level. Weight in a distant band can pull a mark far out, and the centre too.", "The shares of the highest filled and the lowest empty state are means over any states that are degenerate with them. Those within 0.3 eV can differ, since a flatter band nearby can outweigh that state.", "The rest of the states lies in shells that aren't named, such as most elements' outer s, or in no orbital, as between the atoms.", "These states are calculated without spin–orbit coupling, which would split Br 4p and Pb 6p.", "The remaining notes are on the crystal's structure and ground state.", "Without spin–orbit coupling, the gap in r²SCAN+rVV10 of a halide of Tl or Pb is typically about 10% too narrow.", "With spin–orbit coupling a gap in r²SCAN+rVV10 is usually too narrow, so it needn't be nearer the real one than the gap without."], "caution": "Some of these results are doubtful; see the notes after them.", "structure": {"cell": {"a": 13.141, "b": 7.849, "c": 8.458, "beta": 109.22}, "sites": [["N", "4e", 0.1955, 0.0199, 0.5238], ["H", "4e", 0.128, -0.0258, 0.5456], ["H", "4e", 0.1832, 0.48, 0.8968], ["H", "4e", 0.2063, 0.1459, 0.5632], ["H", "4e", 0.2696, 0.7178, 0.0856], ["H", "4e", 0.3222, 0.6376, 0.3872], ["H", "4e", 0.333, 0.0788, 0.8342], ["H", "4e", 0.399, 0.1004, 0.5615], ["H", "4e", 0.4203, 0.6058, -0.0079], ["H", "4e", 0.4812, 0.709, 0.2914], ["H", "4e", 0.4788, 0.5048, 0.6558], ["Pb", "2a", 0, 0, 0], ["C", "4e", 0.2914, 0.5844, 0.1137], ["C", "4e", 0.3445, 0.5529, 0.302], ["C", "4e", 0.3975, 0.536, 0.0866], ["C", "4e", 0.4544, 0.5766, 0.2742], ["Br", "4e", 0.0476, 0.6902, 0.2222], ["Br", "4e", 0.2358, 0.0766, 0.155]], "relaxed_in": "r²SCAN+rVV10", "starting_structure": "a measured one from the Crystallography Open Database"}, "values": {"filled_shells": {"N 2p": {"electrons_per_atom": 3.9, "centre_eV": -8.45, "lower_mark_eV": -10.1, "upper_mark_eV": -4.9}, "H 1s": {"electrons_per_atom": 0.6, "centre_eV": -6.05, "lower_mark_eV": -10.0, "upper_mark_eV": -2.7}, "Pb 6s": {"electrons_per_atom": 2.0, "centre_eV": -6.61, "lower_mark_eV": -8.3, "upper_mark_eV": -0.7}, "Pb 6p": {"electrons_per_atom": 1.2, "centre_eV": -2.7, "lower_mark_eV": -3.3, "upper_mark_eV": -1.9}, "C 2p": {"electrons_per_atom": 2.9, "centre_eV": -4.7, "lower_mark_eV": -8.6, "upper_mark_eV": -2.7}, "Br 4p": {"electrons_per_atom": 5.5, "centre_eV": -1.65, "lower_mark_eV": -2.9, "upper_mark_eV": -1.0}}, "shares_within_0.3_eV_of_the_valence_band_top_percent": {"Br 4p": 74, "Pb 6s": 22, "Pb 6p": 2, "the rest": 1}, "shares_within_0.3_eV_of_the_conduction_band_bottom_percent": {"Pb 6p": 80, "Br 4p": 8, "H 1s": 1, "the rest": 11}, "shares_of_the_highest_filled_state_percent": {"Br 4p": 74, "Pb 6s": 24, "the rest": 1}, "shares_of_the_lowest_empty_state_percent": {"Pb 6p": 82, "Br 4p": 5, "H 1s": 1, "the rest": 11}}, "ground_state": {"method": "r²SCAN+rVV10", "program": "our DFT code", "energy_above_hull_meV_per_atom": 111, "magnetic_order": "none"}, "notes_on_the_results": {"notes": ["What a shell has below the lowest energy that is counted, as in the 2s bands of N, O and F, is left out, so its count can be short. That limit may run through a band here, so the marks and centres of N 2p may depend on it."]}, "run_times": {"this_property": ["Our DFT code, r²SCAN+rVV10 single point with density of states (70 atoms, 36 k-points, 245-point k-mesh for the density of states): 95 s on 16 vCPUs (AMD EPYC)."]}}